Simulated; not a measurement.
{"material": "amorphous SiO₂/largely crystalline HfO₂ with an oxide layer of 75% Ge and 25% Sc", "family": "dipole layers between amorphous silica and largely crystalline hafnia", "design": {"dopant": "Ge", "codopant": "Sc", "share": 25}, "added_cations_1e14_per_cm2": {"Ge": 5.44, "Sc": 1.81}, "method": "Learned potentials made this structure. NEP89 quenched the two films, and PET-MAD relaxed them, and then, with every mass set to 25 u, melted the middle of the stack at 5000 K, held it at 3200 K for 4.5 ps, cooled it to 1400 K in 9 ps and then to 100 K, and relaxed it. r²SCAN at 500 eV (PAW, Γ point, dipole correction) then relaxed it for up to 12 steps, towards 0.12 eV/Å. Atoms tagged 0 stayed where the potentials put them, and those tagged 2 moved as one body. The undoped stacks' and crystalline oxides' values were calculated beforehand in the DFT code, with the same PAW files. A threshold shift is the vacuum step of a blank, which is the same stack with a layer of HfO₂, less this stack's.", "check_against_measurements": "This method missed its check: for six elements, differences between mean shifts were 0.32 V off, where 0.25 was allowed and predicting no change gives 0.44. That supports a large change's direction, and not its size. The other quantities are unchecked. No measured shift was compared for Ge. Measured with Sc alone, in other stacks: −0.05 V for a whole film of its oxide, with fixed charge taken out (Adachi et al., ECS Transactions 11(4), 157, 2007).", "limits": "There is no silicon channel, gate metal or fixed charge, and the layer was put at the interface by hand. The potentials have no explicit long-range electrostatics. PET-MAD's energies favour large dipoles more than r²SCAN's do, so it probably exaggerates differences between layers. The slab's free faces can set its gap. The melt's height is fixed by an assumed volume for each oxide, which the added thickness mostly repeats.", "note": "This is one small glass. Its step scatters from glass to glass by 0.6 to 1.2 V, depending on the layer, so only the mean of many is a prediction. A state's shares are as the DFT code divides it among the atoms, and another division would give other shares.", "zero_of_the_shifts": "The blank only adds HfO₂ to HfO₂, which should shift nothing, yet its vacuum step lies 0.26 ± 0.05 V from that of the stack with no layer, for an unknown cause. So the zero of these shifts is unsure by about that much, and those from the blank were mostly more negative than the measured ones. This layer's mean shift is negative from the blank and positive from the stack with no layer, so the calculation doesn't show which way it moves a threshold.", "threshold_shift_of_all_cells_V": {"mean": -0.176, "standard_error": 0.079, "cells": 125, "mean_from_the_stack_with_no_layer": 0.093}, "r2SCAN": {"vacuum_step_hafnia_less_silica_eV": -2.258, "slab_gap_eV": 3.672, "highest_filled_state_shares": {"Si": 0.0, "O": 0.94, "Hf": 0.06, "Ge": 0.0, "Sc": 0.0}, "lowest_empty_state_shares": {"Si": 0.0, "O": 0.42, "Hf": 0.52, "Ge": 0.06, "Sc": 0.0}, "threshold_shift_V": -0.143, "largest_force_left_eV_per_angstrom": 0.104, "dopants": {"Ge": {"effective_coordination_number": 4.27, "oxygen_bond_angstrom": 1.779, "share_of_its_oxygens_on_Si": 0.46, "share_of_its_oxygens_on_Hf": 0.65}, "Sc": {"effective_coordination_number": 4.37, "oxygen_bond_angstrom": 2.036, "share_of_its_oxygens_on_Si": 1.0, "share_of_its_oxygens_on_Hf": 0.25}}, "Si_O_Si_bridges": 36, "oxygens_on_one_Si": 24, "O_O_bonds": 0}, "structure_from_the_learned_potentials": {"cell_angstrom": [10.5, 10.5, 29.0], "elements": "Si O O O O O Si Si Si O O Si O O O O Si O Si O O Si Si O O O Si O O Si O O Si Si O Si O Si O O Si Si Si O O O O O Si O O O O O O O O O Si O O O Si O Si O Si O O O Si O Hf Hf Hf O O O O O O O O O O O O Hf Hf Hf O O Hf Hf Hf O Hf Hf O Hf Hf O O O O O Hf O O O Hf Hf O Hf O O O Hf O Hf O O O O O O O O Hf O O O O O O Hf Hf Hf O Hf O O O O O Ge O O Sc O Ge O Ge O O O O O O Sc O Ge O O Ge Ge O", "tags": "11100010111010010101100000010100011110001100100101010010101101101001010122221122211221111112112221212121112211112111221221111222221221212221112211111111111111111111111", "positions_angstrom": [[9.813, 6.261, 10.922], [9.075, 5.211, 9.822], [5.143, 9.597, 10.32], [1.648, 9.165, 5.585], [3.771, 7.743, 5.207], [7.476, 1.032, 5.848], [7.896, 2.551, 14.761], [8.667, 5.42, 8.261], [7.509, 5.839, 17.728], [9.112, 2.329, 11.426], [6.421, 3.863, 10.742], [5.131, 8.196, 5.994], [0.256, 1.003, 12.909], [7.151, 5.95, 8.141], [3.136, 3.356, 7.15], [6.812, 8.083, 11.607], [9.757, 3.975, 6.239], [9.274, 7.736, 10.576], [4.71, 3.02, 7.123], [4.119, 2.451, 11.118], [1.997, 4.556, 9.128], [0.182, 9.459, 6.201], [2.316, 7.725, 5.904], [6.136, 0.165, 7.87], [9.752, 8.157, 5.864], [8.655, 4.036, 7.428], [6.038, 0.501, 6.311], [1.28, 2.693, 11.144], [9.465, 2.635, 5.434], [2.309, 5.729, 10.235], [4.958, 1.707, 6.185], [1.26, 6.576, 5.484], [10.224, 6.617, 6.049], [5.512, 9.044, 11.847], [2.44, 3.264, 13.558], [5.467, 2.703, 10.239], [7.755, 7.414, 17.576], [5.891, 5.716, 7.153], [1.317, 1.88, 8.452], [0.708, 3.971, 6.956], [6.292, 10.379, 9.438], [5.168, 8.708, 16.397], [0.189, 0.71, 8.611], [9.818, 6.382, 7.62], [4.418, 6.061, 18.777], [0.458, 9.828, 7.777], [9.933, 0.17, 5.485], [6.42, 1.294, 10.325], [9.016, 1.282, 6.202], [3.046, 4.978, 11.451], [6.062, 6.858, 5.978], [0.069, 0.525, 10.204], [9.345, 1.273, 7.822], [4.539, 5.926, 8.044], [4.291, 8.213, 12.498], [2.402, 7.455, 7.514], [1.64, 1.227, 15.316], [9.585, 5.311, 5.311], [0.089, 1.638, 11.421], [3.232, 7.034, 9.821], [4.741, 8.423, 7.565], [7.836, 0.964, 14.278], [1.117, 0.248, 14.028], [5.104, 2.772, 8.667], [8.148, 8.797, 10.96], [5.697, 9.625, 5.488], [1.774, 3.389, 8.021], [0.894, 6.326, 10.709], [5.662, 4.224, 6.553], [5.252, 7.132, 16.135], [3.788, 7.325, 8.32], [7.657, 9.53, 9.572], [4.387, 4.5, 23.353], [7.887, 9.753, 23.371], [6.137, 1.836, 22.256], [7.887, 0.721, 21.979], [7.729, 2.432, 18.397], [7.661, 5.748, 19.36], [6.138, 8.458, 23.74], [4.388, 3.247, 21.768], [7.89, 8.502, 21.786], [0.131, 5.726, 15.607], [0.365, 9.724, 15.043], [6.135, 5.648, 23.786], [6.134, 0.402, 23.792], [8.678, 4.805, 17.316], [9.907, 7.115, 20.226], [1.313, 7.186, 16.2], [4.247, 7.978, 19.573], [5.755, 2.69, 17.714], [6.102, 7.608, 20.207], [4.387, 0.72, 21.971], [4.087, 4.298, 19.821], [3.549, 0.701, 18.588], [4.386, 9.754, 23.368], [0.886, 0.721, 21.972], [0.887, 4.502, 23.358], [5.862, 0.536, 14.89], [4.389, 8.5, 21.784], [0.958, 2.815, 19.286], [7.885, 4.5, 23.356], [2.006, 4.629, 19.73], [2.637, 0.404, 23.789], [9.572, 0.588, 17.031], [1.538, 1.112, 18.024], [4.575, 1.768, 14.063], [2.638, 7.09, 22.265], [9.633, 3.208, 23.732], [2.694, 2.025, 20.102], [2.814, 6.223, 16.812], [8.655, 0.619, 18.731], [1.009, 8.658, 19.441], [9.64, 8.46, 23.742], [7.986, 8.086, 19.5], [10.05, 4.45, 19.758], [9.738, 9.537, 19.492], [7.887, 5.976, 21.973], [9.636, 1.839, 22.26], [6.023, 3.755, 19.741], [9.638, 7.091, 22.266], [2.639, 5.649, 23.786], [7.251, 9.818, 19.016], [9.678, 1.936, 20.052], [1.258, 9.086, 17.356], [6.702, 2.345, 15.876], [2.638, 3.209, 23.724], [0.882, 3.248, 21.774], [9.638, 0.404, 23.793], [2.637, 1.837, 22.254], [7.886, 3.248, 21.771], [9.265, 5.62, 12.266], [9.637, 5.649, 23.786], [0.888, 5.973, 21.972], [0.73, 6.885, 18.278], [0.887, 8.499, 21.784], [8.088, 3.837, 19.77], [0.887, 9.755, 23.367], [6.138, 7.091, 22.264], [6.136, 3.206, 23.725], [3.344, 2.645, 15.203], [4.302, 4.275, 15.75], [6.2, 4.979, 17.229], [4.388, 5.973, 21.968], [2.637, 8.461, 23.738], [2.422, 7.17, 20.201], [4.488, 5.67, 16.83], [5.312, 1.289, 19.119], [0.642, 3.505, 17.413], [8.114, 4.112, 11.727], [4.289, 9.394, 15.116], [3.264, 8.717, 13.8], [3.879, 3.4, 18.151], [10.032, 4.289, 16.342], [8.631, 9.961, 11.936], [9.319, 3.115, 15.256], [2.224, 7.56, 14.469], [2.834, 9.62, 19.676], [2.365, 10.101, 13.222], [4.423, 9.037, 17.832], [7.627, 1.035, 12.264], [5.95, 10.275, 12.848], [0.672, 5.816, 19.699], [7.429, 3.248, 13.382], [6.451, 9.637, 16.214], [2.77, 3.303, 11.877], [0.716, 0.171, 16.637], [4.38, 1.317, 16.669]]}, "structure_after_r2SCAN": {"cell_angstrom": [10.5, 10.5, 29.0], "elements": "Si O O O O O Si Si Si O O Si O O O O Si O Si O O Si Si O O O Si O O Si O O Si Si O Si O Si O O Si Si Si O O O O O Si O O O O O O O O O Si O O O Si O Si O Si O O O Si O Hf Hf Hf O O O O O O O O O O O O Hf Hf Hf O O Hf Hf Hf O Hf Hf O Hf Hf O O O O O Hf O O O Hf Hf O Hf O O O Hf O Hf O O O O O O O O Hf O O O O O O Hf Hf Hf O Hf O O O O O Ge O O Sc O Ge O Ge O O O O O O Sc O Ge O O Ge Ge O", "tags": "11100010111010010101100000010100011110001100100101010010101101101001010122221122211221111112112221212121112211112111221221111222221221212221112211111111111111111111111", "positions_angstrom": [[9.838, 6.204, 10.914], [9.099, 5.171, 9.812], [5.184, 9.477, 10.272], [1.648, 9.165, 5.585], [3.771, 7.743, 5.207], [7.476, 1.032, 5.848], [7.979, 2.295, 14.738], [8.667, 5.42, 8.261], [7.667, 5.475, 17.626], [9.18, 2.281, 11.476], [6.485, 3.762, 10.761], [5.131, 8.196, 5.994], [0.367, 0.864, 12.872], [7.151, 5.95, 8.141], [3.136, 3.356, 7.15], [6.892, 7.962, 11.511], [9.757, 3.975, 6.239], [9.353, 7.684, 10.51], [4.71, 3.02, 7.123], [4.172, 2.383, 11.124], [2.014, 4.529, 9.145], [0.182, 9.459, 6.201], [2.316, 7.725, 5.904], [6.136, 0.165, 7.87], [9.752, 8.157, 5.864], [8.655, 4.036, 7.428], [6.038, 0.501, 6.311], [1.335, 2.653, 11.188], [9.465, 2.635, 5.434], [2.346, 5.688, 10.255], [4.958, 1.707, 6.185], [1.26, 6.576, 5.484], [10.224, 6.617, 6.049], [5.573, 8.885, 11.778], [2.593, 3.161, 13.582], [5.505, 2.639, 10.223], [7.892, 7.056, 17.494], [5.891, 5.716, 7.153], [1.317, 1.88, 8.452], [0.708, 3.971, 6.956], [6.314, 10.299, 9.407], [5.287, 8.385, 16.311], [0.189, 0.71, 8.611], [9.818, 6.382, 7.62], [4.444, 5.667, 18.667], [0.458, 9.828, 7.777], [9.933, 0.17, 5.485], [6.429, 1.209, 10.301], [9.016, 1.282, 6.202], [3.114, 4.925, 11.454], [6.062, 6.858, 5.978], [0.098, 0.504, 10.198], [9.345, 1.273, 7.822], [4.539, 5.926, 8.044], [4.38, 8.01, 12.423], [2.402, 7.455, 7.514], [1.716, 0.958, 15.265], [9.585, 5.311, 5.311], [0.152, 1.582, 11.435], [3.234, 7.011, 9.824], [4.741, 8.423, 7.565], [7.894, 0.743, 14.184], [1.191, 0.026, 13.95], [5.104, 2.772, 8.667], [8.206, 8.722, 10.879], [5.697, 9.625, 5.488], [1.774, 3.389, 8.021], [0.927, 6.232, 10.772], [5.662, 4.224, 6.553], [5.448, 6.809, 16.039], [3.788, 7.325, 8.32], [7.688, 9.457, 9.5], [4.417, 4.043, 23.269], [7.917, 9.296, 23.287], [6.167, 1.379, 22.172], [7.917, 0.264, 21.894], [7.762, 2.054, 18.356], [7.819, 5.366, 19.256], [6.168, 8.001, 23.656], [4.418, 2.79, 21.684], [7.921, 8.045, 21.701], [0.345, 5.304, 15.467], [0.408, 9.487, 14.922], [6.165, 5.191, 23.701], [6.164, -0.055, 23.708], [8.809, 4.455, 17.148], [9.992, 6.698, 20.128], [1.4, 6.864, 16.046], [4.296, 7.592, 19.478], [5.799, 2.381, 17.658], [6.142, 7.153, 20.118], [4.417, 0.263, 21.887], [4.135, 3.938, 19.79], [3.642, 0.366, 18.546], [4.416, 9.298, 23.284], [0.916, 0.264, 21.887], [0.917, 4.045, 23.274], [5.943, 0.263, 14.836], [4.419, 8.043, 21.7], [1.016, 2.4, 19.209], [7.915, 4.043, 23.272], [2.052, 4.217, 19.69], [2.667, -0.053, 23.705], [9.626, 0.244, 16.975], [1.608, 0.716, 17.935], [4.629, 1.499, 14.067], [2.668, 6.633, 22.181], [9.663, 2.751, 23.647], [2.677, 1.541, 20.07], [2.999, 6.085, 16.636], [8.691, 0.222, 18.658], [1.063, 8.245, 19.318], [9.67, 8.004, 23.657], [8.036, 7.692, 19.426], [10.104, 4.024, 19.639], [9.792, 9.135, 19.401], [7.918, 5.519, 21.889], [9.666, 1.382, 22.176], [6.071, 3.468, 19.661], [9.668, 6.634, 22.182], [2.669, 5.192, 23.702], [7.287, 9.413, 18.962], [9.728, 1.51, 19.975], [1.263, 8.708, 17.233], [6.796, 2.056, 15.854], [2.668, 2.752, 23.639], [0.912, 2.791, 21.69], [9.668, -0.053, 23.708], [2.667, 1.38, 22.17], [7.916, 2.792, 21.687], [9.253, 5.598, 12.262], [9.667, 5.192, 23.702], [0.918, 5.516, 21.888], [0.814, 6.46, 18.144], [0.917, 8.042, 21.7], [8.132, 3.446, 19.716], [0.917, 9.298, 23.283], [6.168, 6.634, 22.18], [6.166, 2.749, 23.641], [3.374, 2.342, 15.193], [4.377, 3.885, 15.914], [6.32, 4.65, 17.191], [4.418, 5.516, 21.883], [2.667, 8.004, 23.654], [2.474, 6.758, 20.107], [4.628, 5.405, 16.779], [5.393, 0.942, 19.14], [0.791, 3.142, 17.332], [8.144, 4.048, 11.785], [4.361, 9.071, 15.063], [3.324, 8.478, 13.716], [3.867, 2.898, 18.224], [10.194, 3.919, 16.245], [8.67, 9.898, 11.845], [9.462, 2.732, 15.188], [2.232, 7.316, 14.293], [2.887, 9.209, 19.552], [2.458, 9.893, 13.166], [4.552, 8.656, 17.76], [7.649, 0.954, 12.189], [6.002, 10.098, 12.788], [0.717, 5.401, 19.565], [7.492, 3.095, 13.422], [6.552, 9.34, 16.124], [2.842, 3.252, 11.885], [0.764, -0.172, 16.546], [4.483, 0.987, 16.646]]}, "run_times": ["melt and quench of 2 cells with the learned potential PET-MAD, 64 runs (167 atoms): 2,068 to 11,118 s each on 4 vCPUs (AMD EPYC, Intel Xeon).", "r²SCAN relaxation, 128 runs (167 atoms): 99 to 1,210 s each on 16 vCPUs (AMD EPYC, Intel Xeon).", "HSE06 single point, 4 runs (167 atoms): 429 to 736 s each on 16 vCPUs (AMD EPYC)."]}